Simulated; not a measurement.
{"material": "P6/mmm YGa₂(10-11) on P6₃/mmc Zr(0001)", "family": "joints between two conductors", "design": {"substrate": "Zr", "film": "YGa2", "fit": 1}, "method": "One abrupt interface between two stoichiometric slabs in vacuum, at 0 K, with the film strained to the substrate. Indices are on the axes of each space group's standard setting. Each crystal was relaxed beforehand in r²SCAN+rVV10 in VASP. The learned potential PET-MAD ranked its faces and endings, and with D3 chose the arrangement, and but for magnetic metals and some other magnets set the film's thinning and inner displacements and each slab's far face, which DFT holds as they are. r²SCAN+rVV10 in our DFT code (PAW, 480 eV, dipole correction) relaxed up to 6 Å on each side of the interface, and the same atoms of each slab alone, for up to three pairs of endings. The values are those of the pair with the highest work of separation less the cost of its two cuts, which is the potential's less what the bare slabs gain in DFT.", "check_against_measurements": {"summary": "The works were compared with published values for 30 pairs. The 6 pairs of solid elements, whose values rest on estimated surface energies, were 0.27 J/m² off (root mean square), but the 24 of a metal on a carbide, nitride or boride, mostly measured as liquid drops and then raised by 28% (the median by which the solid metals' calculated surface energies exceed their liquids' measured surface tensions), were 1.3 J/m² too high on average, and their differences hardly beat predicting none (1.15 against 1.26 J/m²). The work functions of 41 faces, nearly all of elements, were 0.31 eV off, and 0.11 eV too low on average. Works between other compounds, and the distance, are unchecked. About a fifth of the library was added after this comparison: most of its magnets, ordered alloys and semimetals, every crystal of over 24 atoms, and those with Pr, Nd or a noble gas.", "properties": {"work of separation": {"bar": "missed, with an error in a change of 1.18 J/m², against a bar of 0.45 and 1.44 for predicting no change", "least_change_taken_as_resolved": "1.45 J/m²"}, "contact potential": {"bar": "missed, with an error in a change of 0.41 eV, against a bar of 0.30 and 0.82 for predicting no change", "least_change_taken_as_resolved": "0.45 eV"}}}, "warnings": ["Nothing tests how far the two crystals would react in time, or whether this interface could be grown. Other faces, endings or oxygen contents can give very different values."], "substrate": {"formula": "Zr", "space_group": "P6_3/mmc", "lattice_lengths_A": [3.236, 3.236, 5.14], "face": "(0001)", "cells_in_the_ending": 1, "outer_planes_before_relaxing": "Zr, Zr at 2.6 Å", "bare_work_function_eV": 4.4}, "film": {"formula": "YGa2", "space_group": "P6/mmm", "lattice_lengths_A": [4.164, 4.164, 4.111], "face": "(10-11)", "cells_in_the_ending": 1, "outer_planes_before_relaxing": "Ga, Y at 0.5 Å, Ga at 0.9 Å, Ga at 2.7 Å", "on_the_relaxed_bare_face": "each element's outermost atom lies at a depth of 0.0 Å for Ga and 0.4 Å for Y", "note": "The lattice lengths are the unstrained crystal's, and the bare levels the strained film's.", "bare_work_function_eV": 4.14}, "fit": "3 cells of YGa₂(10-11) on 8 of Zr(0001), with [01-1-1] along [5-4-10], in 72.6 Å² and 85 atoms; the film is strained by +3.6% and +2.5% in the plane and −1.7% along its normal", "values": {"work_of_separation_J_per_m2": 2.85, "shortest_distance_across_A": 2.8, "contact_potential_eV": -0.26}, "standard_errors": {}, "definitions": {"work_of_separation_J_per_m2": "The energy to part the interface into two relaxed slabs, with the film still strained.", "shortest_distance_across_A": "The shortest distance between an atom of the substrate and one of the film.", "contact_potential_eV": "The film's work function less the substrate's, on the bare faces that join."}, "search": ["the learned potential PET-MAD, with D3's dispersion, relaxed 32 placings, and has a work of separation of 3.01 J/m² for this one", "Zr ends, before relaxing and in one cell of its face, in Zr, Zr at 2.6 Å", "YGa₂ ends, before relaxing and in one cell of its face, in Ga, Y at 0.5 Å, Ga at 0.9 Å, Ga at 2.7 Å"], "other_endings": [], "bonding": "shortest distance across 2.80 Å (Ga–Zr, the film's atom first); contacts within 1.17 times their covalent radii and 0.7 Å of both atoms' shortest: Ga–Zr 19.3 per nm² at 2.80–3.29 Å, Y–Zr 9.6 per nm² at 3.23–3.49 Å", "structure": {"cell_A": [[-1.618, 8.408, 0.0], [-8.091, -2.803, 0.0], [0.0, 0.0, 38.4]], "symbols": "Zr Zr Zr Zr Zr Zr Zr Zr Zr Zr Zr Zr Zr Zr Zr Zr Zr Zr Zr Zr Zr Zr Zr Zr Zr Zr Zr Zr Zr Zr Zr Zr Zr Zr Zr Zr Zr Zr Zr Zr Ga Y Ga Ga Y Ga Ga Y Ga Ga Y Ga Ga Y Ga Ga Y Ga Ga Y Ga Ga Y Ga Ga Y Ga Ga Y Ga Ga Y Ga Ga Y Ga Ga Y Ga Ga Y Ga Ga Y Ga", "substrate_atoms": 40, "positions_from_the_learned_potential_A": [[-4.87, 0.93, 7.29], [-6.47, 1.87, 9.71], [-4.85, 0.93, 12.32], [-6.48, 1.87, 14.87], [-4.81, 0.94, 17.42], [-6.48, 3.74, 7.29], [-8.09, 4.67, 9.71], [-6.47, 3.74, 12.32], [-8.09, 4.69, 14.89], [-6.56, 3.77, 17.36], [-1.63, 0.93, 7.29], [-3.24, 1.87, 9.71], [-1.62, 0.93, 12.32], [-3.22, 1.91, 14.93], [-1.57, 0.94, 17.34], [-3.25, 3.74, 7.29], [-4.85, 4.67, 9.71], [-3.24, 3.74, 12.32], [-4.8, 4.64, 14.95], [-3.31, 3.78, 17.8], [-4.87, 6.54, 7.29], [-4.85, -0.94, 9.71], [-4.85, 6.54, 12.32], [-4.87, -0.95, 14.89], [-4.93, 6.59, 17.35], [-6.48, -1.87, 7.29], [-8.09, -0.94, 9.71], [-6.47, -1.87, 12.32], [-8.05, -0.96, 14.86], [-6.45, -1.88, 17.56], [-8.1, 0.93, 7.29], [-1.62, 4.67, 9.71], [-8.09, 0.93, 12.32], [-1.65, 4.64, 14.93], [-8.08, 0.88, 17.34], [-1.63, 6.54, 7.29], [-3.24, 7.47, 9.71], [-1.62, 6.54, 12.32], [-3.25, 7.48, 14.87], [-1.6, 6.49, 17.41], [-6.79, 0.82, 31.11], [-6.11, -2.07, 30.72], [-0.77, 2.33, 30.48], [-4.35, -0.59, 28.57], [-7.2, 1.06, 28.08], [-6.16, -2.04, 27.67], [-7.59, -1.21, 25.89], [-4.43, -0.54, 25.45], [-7.2, 1.06, 25.01], [-8.62, 1.93, 23.26], [-7.62, -1.2, 22.7], [-4.61, -0.5, 22.33], [-5.84, 0.07, 20.1], [-2.82, 0.84, 20.28], [-8.19, -0.88, 19.71], [-4.63, 4.55, 31.11], [-3.95, 1.67, 30.72], [-6.71, 3.26, 30.48], [-2.19, 3.14, 28.57], [-5.05, 4.79, 28.08], [-4.0, 1.7, 27.67], [-5.43, 2.53, 25.89], [-2.27, 3.19, 25.45], [-5.04, 4.79, 25.01], [-6.49, 5.62, 23.27], [-5.49, 2.53, 22.76], [-2.26, 3.18, 22.45], [-3.66, 3.99, 20.7], [-8.61, 2.02, 20.28], [-5.48, 2.59, 19.65], [-0.85, -0.12, 31.11], [-1.79, 5.41, 30.72], [-4.55, 7.0, 30.48], [-8.12, 4.08, 28.57], [-1.27, 0.12, 28.08], [-1.84, 5.44, 27.67], [-3.28, 6.26, 25.89], [-8.21, 4.13, 25.45], [-1.26, 0.12, 25.01], [-2.73, 0.91, 23.26], [-3.31, 6.3, 22.76], [-8.33, 4.26, 22.33], [-9.45, 5.02, 20.09], [-6.28, 5.5, 20.28], [-3.36, 6.27, 19.65]], "relaxed_positions_A": [[-4.87, 0.93, 7.29], [-6.47, 1.87, 9.71], [-4.85, 0.93, 12.32], [-6.48, 1.86, 14.9], [-4.79, 0.91, 17.42], [-6.48, 3.74, 7.29], [-8.09, 4.67, 9.71], [-6.47, 3.74, 12.32], [-8.07, 4.67, 14.9], [-6.53, 3.76, 17.36], [-1.63, 0.93, 7.29], [-3.24, 1.87, 9.71], [-1.62, 0.93, 12.32], [-3.22, 1.92, 14.94], [-1.58, 0.97, 17.34], [-3.25, 3.74, 7.29], [-4.85, 4.67, 9.71], [-3.24, 3.74, 12.32], [-4.79, 4.63, 14.96], [-3.31, 3.78, 17.81], [-4.87, 6.54, 7.29], [-4.85, -0.94, 9.71], [-4.85, 6.54, 12.32], [-4.85, -0.95, 14.9], [-4.9, 6.58, 17.36], [-6.48, -1.87, 7.29], [-8.09, -0.94, 9.71], [-6.47, -1.87, 12.32], [-8.04, -0.96, 14.9], [-6.46, -1.88, 17.52], [-8.1, 0.93, 7.29], [-1.62, 4.67, 9.71], [-8.09, 0.93, 12.32], [-1.66, 4.63, 14.94], [-8.1, 0.88, 17.34], [-1.63, 6.54, 7.29], [-3.24, 7.47, 9.71], [-1.62, 6.54, 12.32], [-3.23, 7.48, 14.9], [-1.57, 6.5, 17.42], [-6.85, 0.85, 31.18], [-6.17, -2.04, 30.79], [-0.84, 2.36, 30.55], [-4.41, -0.56, 28.64], [-7.27, 1.08, 28.15], [-6.22, -2.01, 27.74], [-7.66, -1.18, 25.97], [-4.5, -0.52, 25.53], [-7.26, 1.09, 25.09], [-8.66, 1.95, 23.3], [-7.66, -1.18, 22.74], [-4.65, -0.49, 22.4], [-5.85, 0.06, 20.11], [-2.83, 0.87, 20.31], [-8.17, -0.89, 19.72], [-4.69, 4.58, 31.18], [-4.02, 1.7, 30.79], [-6.77, 3.29, 30.55], [-2.25, 3.17, 28.64], [-5.11, 4.82, 28.15], [-4.07, 1.73, 27.74], [-5.5, 2.56, 25.97], [-2.34, 3.22, 25.53], [-5.11, 4.82, 25.09], [-6.48, 5.62, 23.27], [-5.52, 2.57, 22.82], [-2.29, 3.2, 22.49], [-3.68, 4.0, 20.7], [-8.63, 2.02, 20.31], [-5.49, 2.57, 19.68], [-0.92, -0.09, 31.18], [-1.86, 5.44, 30.79], [-4.61, 7.03, 30.55], [-8.19, 4.11, 28.64], [-1.34, 0.15, 28.15], [-1.91, 5.47, 27.74], [-3.34, 6.29, 25.97], [-8.27, 4.16, 25.53], [-1.33, 0.15, 25.09], [-2.78, 0.93, 23.3], [-3.36, 6.31, 22.82], [-8.37, 4.28, 22.4], [-9.45, 5.04, 20.11], [-6.31, 5.51, 20.29], [-3.36, 6.28, 19.67]], "largest_force_eV_per_A": 0.018}, "run_times": ["structure search with the learned potential PET-MAD and D3 (85 atoms): 94 s on 16 vCPUs (AMD EPYC).", "r²SCAN+rVV10 relaxation of a slab in our DFT code, 3 runs (40 to 85 atoms): 34 to 192 s each on 16 vCPUs (AMD EPYC, Intel Xeon).", "r²SCAN+rVV10 single point of a slab in our DFT code, 3 runs (40 to 85 atoms): 26 to 271 s each on 16 vCPUs (AMD EPYC, Intel Xeon)."]}